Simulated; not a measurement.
{"material": "amorphous SiO₂/largely crystalline HfO₂ with an oxide layer of 75% Zr and 25% Mg", "family": "dipole layers between amorphous silica and largely crystalline hafnia", "design": {"dopant": "Mg", "codopant": "Zr", "share": 75}, "added_cations_1e14_per_cm2": {"Mg": 1.81, "Zr": 5.44}, "method": "Learned potentials made this structure. NEP89 quenched the two films, and PET-MAD relaxed them, and then, with every mass set to 25 u, melted the middle of the stack at 5000 K, held it at 3200 K for 4.5 ps, cooled it to 1400 K in 9 ps and then to 100 K, and relaxed it. r²SCAN at 500 eV (PAW, Γ point, dipole correction) then relaxed it for up to 12 steps, towards 0.12 eV/Å. Atoms tagged 0 stayed where the potentials put them, and those tagged 2 moved as one body. The undoped stacks' and crystalline oxides' values were calculated beforehand in the DFT code, with the same PAW files. A threshold shift is the vacuum step of a blank, which is the same stack with a layer of HfO₂, less this stack's.", "check_against_measurements": "This method missed its check: for six elements, differences between mean shifts were 0.32 V off, where 0.25 was allowed and predicting no change gives 0.44. That supports a large change's direction, and not its size. The other quantities are unchecked. No measured shift was compared for Zr.", "limits": "There is no silicon channel, gate metal or fixed charge, and the layer was put at the interface by hand. The potentials have no explicit long-range electrostatics. PET-MAD's energies favour large dipoles more than r²SCAN's do, so it probably exaggerates differences between layers. The slab's free faces can set its gap. The melt's height is fixed by an assumed volume for each oxide, which the added thickness mostly repeats.", "note": "This is one small glass. Its step scatters from glass to glass by 0.6 to 1.2 V, depending on the layer, so only the mean of many is a prediction. A state's shares are as the DFT code divides it among the atoms, and another division would give other shares.", "zero_of_the_shifts": "The blank only adds HfO₂ to HfO₂, which should shift nothing, yet its vacuum step lies 0.26 ± 0.05 V from that of the stack with no layer, for an unknown cause. So the zero of these shifts is unsure by about that much, and those from the blank were mostly more negative than the measured ones. This layer's mean shift is negative from the blank and positive from the stack with no layer, so the calculation doesn't show which way it moves a threshold.", "threshold_shift_of_all_cells_V": {"mean": -0.092, "standard_error": 0.061, "cells": 128, "mean_from_the_stack_with_no_layer": 0.173}, "r2SCAN": {"vacuum_step_hafnia_less_silica_eV": -1.621, "slab_gap_eV": 3.937, "highest_filled_state_shares": {"O": 0.94, "Si": 0.04, "Hf": 0.0, "Zr": 0.0, "Mg": 0.01}, "lowest_empty_state_shares": {"O": 0.41, "Si": 0.0, "Hf": 0.55, "Zr": 0.03, "Mg": 0.0}, "threshold_shift_V": -0.306, "largest_force_left_eV_per_angstrom": 0.046, "dopants": {"Mg": {"effective_coordination_number": 3.57, "oxygen_bond_angstrom": 1.974, "share_of_its_oxygens_on_Si": 0.75, "share_of_its_oxygens_on_Hf": 0.12}, "Zr": {"effective_coordination_number": 5.18, "oxygen_bond_angstrom": 2.081, "share_of_its_oxygens_on_Si": 0.29, "share_of_its_oxygens_on_Hf": 0.68}}, "Si_O_Si_bridges": 41, "oxygens_on_one_Si": 14, "O_O_bonds": 0}, "structure_from_the_learned_potentials": {"cell_angstrom": [10.5, 10.5, 29.0], "elements": "O O O O Si O O Si Si Si O O Si O O O O Si Si O O O O O Si Si O Si O O O O O Si Si Si O Si Si Si Si O O O O O O Si O O O O O O O O O O Si Si Si O O Si O O Si O O O Si O O O O O Hf O O Hf O O O O Hf O O O O O O O Hf O Hf O Hf O O Hf O O Hf Hf Hf Hf O Hf Hf O O Hf O O Hf O O O O O O Hf Hf O Hf O O O O O Hf Hf Hf O O Hf O Hf O O Hf O O O Zr O O O Zr Zr O O Zr O Mg Zr Mg O O O Zr O O O O O", "tags": "1011010000011000100100010110010101111111100011011001010111101110100100012111122221221221111122111222111211122112121221212111211212122222122112221111111111111111111111", "positions_angstrom": [[2.434, 6.508, 10.634], [8.428, 9.501, 7.419], [1.315, 2.516, 9.556], [9.77, 7.087, 15.827], [6.46, 1.243, 5.943], [4.22, 5.383, 12.5], [7.334, 5.438, 5.66], [0.918, 10.482, 6.457], [5.293, 10.36, 8.188], [8.407, 6.592, 6.118], [3.147, 2.494, 6.026], [2.547, 5.119, 15.538], [6.943, 8.262, 11.33], [2.041, 4.934, 5.996], [6.105, 4.55, 7.91], [6.341, 0.931, 7.535], [5.29, 0.082, 9.769], [0.314, 2.493, 8.27], [7.405, 8.448, 8.115], [1.473, 10.478, 10.112], [0.814, 1.424, 7.179], [8.409, 8.034, 5.288], [5.873, 8.886, 7.726], [4.846, 5.236, 10.062], [0.693, 5.272, 6.864], [6.349, 0.56, 12.92], [5.498, 1.561, 11.934], [3.574, 0.929, 6.071], [9.287, 2.164, 8.663], [5.183, 2.671, 9.563], [3.861, 0.274, 7.547], [5.556, 0.641, 14.326], [2.281, 0.068, 5.559], [0.491, 9.51, 9.236], [2.758, 6.002, 12.171], [0.035, 5.365, 12.269], [6.694, 4.545, 11.885], [1.043, 6.514, 9.731], [9.006, 1.156, 9.9], [9.012, 3.088, 16.775], [1.135, 1.436, 10.764], [7.872, 6.982, 7.61], [10.147, 10.115, 5.508], [5.003, 0.852, 5.273], [6.485, 9.653, 12.116], [0.496, 8.036, 9.821], [0.218, 3.897, 7.529], [5.846, 1.481, 10.375], [0.182, 1.487, 13.854], [9.927, 5.966, 6.093], [1.153, 6.205, 8.091], [7.758, 9.366, 15.117], [7.592, 0.254, 5.282], [10.436, 6.766, 13.13], [3.555, 4.084, 8.036], [5.761, 7.163, 11.417], [1.614, 4.912, 12.533], [7.495, 1.47, 10.351], [1.727, 1.214, 13.598], [6.264, 4.364, 6.278], [5.535, 5.539, 11.51], [9.518, 10.175, 9.513], [0.005, 5.611, 10.602], [4.898, 4.13, 8.95], [10.021, 1.561, 11.125], [6.743, 2.852, 5.828], [3.355, 4.049, 6.411], [0.028, 3.409, 16.341], [0.94, 9.397, 7.661], [4.732, 4.597, 5.722], [8.635, 9.6, 5.81], [7.384, 8.494, 9.758], [4.532, 9.531, 21.912], [8.368, 7.908, 20.159], [2.563, 2.038, 14.731], [2.196, 10.164, 13.951], [9.665, 0.142, 18.284], [7.301, 0.785, 23.671], [2.003, 9.529, 21.706], [0.761, 2.531, 23.294], [7.301, 7.787, 23.683], [5.604, 3.952, 15.492], [7.301, 4.28, 23.678], [4.858, 4.285, 23.72], [4.657, 0.784, 18.418], [4.858, 7.779, 23.723], [4.536, 2.533, 21.907], [9.962, 9.247, 13.852], [8.533, 0.692, 20.075], [6.172, 2.19, 17.87], [3.176, 4.582, 20.0], [0.446, 8.929, 18.471], [6.006, 2.532, 23.3], [9.78, 9.531, 21.915], [6.465, 5.422, 16.604], [4.419, 1.109, 16.428], [7.424, 2.328, 19.547], [4.859, 0.784, 23.723], [7.252, 6.04, 21.722], [6.005, 9.531, 23.304], [10.151, 0.332, 16.42], [7.364, 7.039, 17.657], [2.077, 9.586, 19.498], [0.756, 6.032, 23.296], [1.867, 2.488, 19.596], [1.168, 5.651, 19.804], [0.796, 0.803, 19.432], [3.418, 7.782, 22.191], [6.0, 6.032, 23.304], [8.99, 2.19, 18.151], [8.161, 2.149, 15.708], [8.665, 7.783, 22.205], [10.041, 6.313, 18.807], [7.251, 9.533, 21.718], [4.293, 6.248, 19.029], [4.535, 6.034, 21.904], [10.113, 4.285, 23.725], [8.209, 4.197, 20.083], [2.054, 7.785, 23.67], [3.06, 7.819, 20.013], [9.781, 6.035, 21.91], [1.957, 3.357, 16.077], [6.859, 9.278, 19.655], [3.289, 0.812, 20.019], [3.421, 4.283, 22.188], [6.859, 6.834, 15.179], [5.498, 9.515, 18.011], [2.008, 2.534, 21.706], [5.939, 5.062, 18.719], [2.054, 4.279, 23.663], [0.478, 7.28, 17.28], [3.423, 0.782, 22.189], [8.669, 4.284, 22.203], [10.114, 0.783, 23.723], [9.784, 2.535, 21.911], [0.76, 9.529, 23.295], [2.096, 6.231, 18.134], [8.671, 0.783, 22.2], [2.054, 0.78, 23.659], [6.02, 0.722, 19.917], [6.622, 8.529, 16.489], [2.005, 6.038, 21.71], [10.112, 7.78, 23.727], [7.256, 2.538, 21.717], [3.348, 10.066, 15.686], [7.78, 1.318, 13.204], [4.637, 6.488, 17.01], [2.043, 8.091, 15.817], [6.064, 2.11, 15.745], [9.214, 0.42, 14.638], [0.516, 3.86, 19.685], [2.061, 1.626, 12.059], [7.664, 6.114, 19.474], [9.507, 4.281, 12.746], [8.015, 3.24, 12.33], [8.728, 7.617, 14.113], [1.156, 8.325, 13.707], [5.794, 7.466, 19.762], [2.929, 10.037, 17.742], [8.141, 4.412, 17.017], [3.464, 6.828, 15.251], [4.686, 8.66, 15.458], [8.12, 7.681, 12.232], [2.683, 2.692, 17.797], [7.979, 9.593, 17.942], [2.743, 7.224, 13.297]]}, "structure_after_r2SCAN": {"cell_angstrom": [10.5, 10.5, 29.0], "elements": "O O O O Si O O Si Si Si O O Si O O O O Si Si O O O O O Si Si O Si O O O O O Si Si Si O Si Si Si Si O O O O O O Si O O O O O O O O O O Si Si Si O O Si O O Si O O O Si O O O O O Hf O O Hf O O O O Hf O O O O O O O Hf O Hf O Hf O O Hf O O Hf Hf Hf Hf O Hf Hf O O Hf O O Hf O O O O O O Hf Hf O Hf O O O O O Hf Hf Hf O O Hf O Hf O O Hf O O O Zr O O O Zr Zr O O Zr O Mg Zr Mg O O O Zr O O O O O", "tags": "1011010000011000100100010110010101111111100011011001010111101110100100012111122221221221111122111222111211122112121221212111211212122222122112221111111111111111111111", "positions_angstrom": [[2.454, 6.479, 10.608], [8.428, 9.501, 7.419], [1.323, 2.516, 9.545], [9.931, 7.171, 15.741], [6.46, 1.243, 5.943], [4.26, 5.315, 12.465], [7.334, 5.438, 5.66], [0.918, 10.482, 6.457], [5.293, 10.36, 8.188], [8.407, 6.592, 6.118], [3.147, 2.494, 6.026], [2.942, 5.029, 15.426], [7.025, 8.198, 11.309], [2.041, 4.934, 5.996], [6.105, 4.55, 7.91], [6.341, 0.931, 7.535], [5.318, 0.084, 9.766], [0.314, 2.493, 8.27], [7.405, 8.448, 8.115], [1.474, 10.459, 10.097], [0.814, 1.424, 7.179], [8.409, 8.034, 5.288], [5.873, 8.886, 7.726], [4.866, 5.262, 10.037], [0.693, 5.272, 6.864], [6.291, 0.462, 12.888], [5.47, 1.489, 11.924], [3.574, 0.929, 6.071], [9.287, 2.164, 8.663], [5.192, 2.682, 9.586], [3.861, 0.274, 7.547], [5.42, 0.427, 14.241], [2.281, 0.068, 5.559], [0.485, 9.492, 9.233], [2.803, 5.95, 12.134], [0.093, 5.313, 12.238], [6.704, 4.469, 11.827], [1.055, 6.5, 9.724], [9.022, 1.154, 9.904], [9.34, 3.136, 16.69], [1.164, 1.424, 10.739], [7.872, 6.982, 7.61], [10.147, 10.115, 5.508], [5.003, 0.852, 5.273], [6.602, 9.608, 12.084], [0.497, 8.019, 9.824], [0.218, 3.897, 7.529], [5.865, 1.483, 10.373], [0.313, 1.451, 13.772], [9.927, 5.966, 6.093], [1.153, 6.205, 8.091], [7.86, 9.402, 15.034], [7.592, 0.254, 5.282], [10.539, 6.716, 13.097], [3.555, 4.084, 8.036], [5.837, 7.115, 11.458], [1.668, 4.848, 12.488], [7.52, 1.475, 10.411], [1.851, 1.156, 13.512], [6.264, 4.364, 6.278], [5.568, 5.497, 11.489], [9.515, 10.168, 9.516], [0.032, 5.571, 10.582], [4.898, 4.13, 8.95], [10.05, 1.546, 11.124], [6.743, 2.852, 5.828], [3.355, 4.049, 6.411], [0.38, 3.435, 16.297], [0.94, 9.397, 7.661], [4.732, 4.597, 5.722], [8.635, 9.6, 5.81], [7.398, 8.477, 9.744], [4.755, 9.574, 21.761], [8.595, 7.969, 20.01], [2.737, 1.922, 14.652], [2.346, 10.115, 13.849], [9.896, 0.126, 18.197], [7.524, 0.828, 23.521], [2.226, 9.572, 21.555], [0.984, 2.575, 23.143], [7.523, 7.83, 23.532], [6.024, 3.881, 15.269], [7.523, 4.323, 23.527], [5.08, 4.328, 23.569], [4.902, 0.914, 18.243], [5.08, 7.822, 23.572], [4.759, 2.577, 21.756], [10.082, 9.236, 13.73], [8.753, 0.708, 19.929], [6.529, 2.202, 17.649], [3.42, 4.615, 19.87], [0.708, 8.946, 18.364], [6.229, 2.575, 23.15], [10.002, 9.574, 21.764], [6.719, 5.368, 16.482], [4.68, 1.306, 16.277], [7.686, 2.384, 19.371], [5.082, 0.827, 23.572], [7.475, 6.083, 21.572], [6.227, 9.574, 23.153], [10.354, 0.254, 16.313], [7.612, 7.005, 17.499], [2.378, 9.634, 19.291], [0.978, 6.075, 23.146], [2.094, 2.509, 19.47], [1.409, 5.684, 19.649], [1.05, 0.821, 19.277], [3.64, 7.825, 22.041], [6.223, 6.076, 23.153], [9.298, 2.202, 18.042], [8.526, 2.208, 15.603], [8.888, 7.826, 22.054], [10.256, 6.34, 18.697], [7.473, 9.576, 21.568], [4.56, 6.257, 18.889], [4.758, 6.077, 21.753], [10.336, 4.329, 23.574], [8.468, 4.237, 19.944], [2.277, 7.828, 23.519], [3.303, 7.849, 19.845], [10.004, 6.078, 21.76], [2.301, 3.318, 15.999], [7.068, 9.346, 19.519], [3.542, 0.849, 19.874], [3.644, 4.326, 22.038], [7.074, 6.802, 15.06], [5.729, 9.622, 17.844], [2.23, 2.577, 21.555], [6.202, 5.054, 18.592], [2.277, 4.322, 23.512], [0.686, 7.32, 17.151], [3.645, 0.825, 22.038], [8.891, 4.327, 22.052], [10.337, 0.826, 23.572], [10.006, 2.579, 21.76], [0.982, 9.572, 23.145], [2.314, 6.233, 17.972], [8.894, 0.826, 22.05], [2.277, 0.823, 23.509], [6.249, 0.823, 19.757], [6.789, 8.497, 16.406], [2.227, 6.081, 21.559], [10.334, 7.823, 23.576], [7.479, 2.581, 21.566], [3.71, 10.22, 15.442], [7.588, 1.366, 13.42], [4.912, 6.469, 16.88], [2.169, 8.01, 15.714], [6.422, 2.043, 15.489], [9.373, 0.38, 14.602], [0.763, 3.895, 19.517], [2.16, 1.613, 11.983], [7.968, 6.156, 19.309], [9.541, 4.257, 12.729], [8.025, 3.237, 12.377], [8.866, 7.592, 14.026], [1.285, 8.298, 13.715], [6.027, 7.524, 19.567], [3.205, 10.133, 17.532], [8.462, 4.46, 16.932], [3.648, 6.852, 15.156], [4.866, 8.609, 15.372], [8.247, 7.627, 12.139], [3.034, 2.698, 17.731], [8.21, 9.575, 17.831], [2.836, 7.184, 13.231]]}, "run_times": ["melt and quench of 2 cells with the learned potential PET-MAD, 64 runs (166 atoms): 2,265 to 5,915 s each on 4 vCPUs (AMD EPYC, Intel Xeon).", "r²SCAN relaxation, 128 runs (166 atoms): 116 to 1,186 s each on 16 vCPUs (AMD EPYC, Intel Xeon).", "HSE06 single point, 4 runs (166 atoms): 663 to 795 s each on 16 vCPUs (AMD EPYC, Intel Xeon)."]}